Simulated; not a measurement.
{"formula": "CaRuIrC2", "space_group": "I-4m2", "property": "Mössbauer parameters", "of": {"nucleus": "193Ir"}, "method": {"name": "r²SCAN", "program": "dft", "known_error": "These runs use's own PAW data, which differ from the ground state's."}, "notes": ["Spin–orbit coupling is left out, which can move the gradients at and beside Ir. In our tests it moved some heavy elements' by next to nothing, and Bi's in Bi₂Se₃ by over half."], "values": {"sites": {"Ir": {"isomer_shift_mm_per_s": -0.1, "quadrupole_splitting_mm_per_s": 4.65, "Vzz_1e21_V_per_m2": 30.2, "asymmetry": 0, "Vzz_axis": "along c"}}}, "structure": {"cell": {"a": 3.753, "c": 10.117}, "sites": [["Ca", "2a", 0, 0, 0], ["Ru", "2c", 0, 0.5, 0.25], ["Ir", "2d", 0, 0.5, 0.75], ["C", "4e", 0, 0, 0.3386]], "relaxed_in": "r²SCAN", "starting_structure": "a guess, made by putting other elements into a structure that a learned potential had relaxed, and scaling its cell"}, "ground_state": {"method": "r²SCAN", "program": "dft", "energy_above_hull_meV_per_atom": 369, "magnetic_order": "none"}, "notes_on_the_results": {"notes": ["The parameters are for atoms at rest. Velocities are for the γ ray of 73 keV. The splitting has the sign of eQVzz, for the ground level's tabulated quadrupole moment Q of +751 mb (Stone, IAEA, INDC(NDS)-0833, 2021).", "By Löwdin's projections in the DFT code, Ir's d orbitals hold 7.77 electrons, and dxy + dx²−y² − (dxz + dyz)/2 − dz² is −0.37, with z along the axis of Vzz. These counts move charge from anions to cations, so they compare only between sites with like neighbours, and to about 0.03 electron. A positive imbalance makes Vzz more positive, but uneven p orbitals, which aren't counted, often outweigh it.", "The isomer shift is against Ir metal, from the density at the nucleus by a straight line that is fitted to the measured shifts of 7 sites. So few sites make the known error itself unsure, and five of them are complex ions, which we calculated in salts of our own choice."]}, "run_times": {"this_property": ["r²SCAN single point with electric field gradients (5 atoms, 6,561 k-points): 37 s on 4 vCPUs (Intel Xeon).", "r²SCAN single point with electric field gradients on a coarser k-mesh as a check (5 atoms, 3,087 k-points): 13 s on 4 vCPUs (Intel Xeon).", "r²SCAN single point (5 atoms, 1,200 k-points): 13 s on 4 vCPUs (AMD EPYC).", "Together these used 4.2 vCPU-minutes."]}}